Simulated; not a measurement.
{"formula": "KTlCdF4", "space_group": "I4mm", "property": "spin–orbit splittings at the band edges", "method": {"name": "r²SCAN with spin–orbit coupling", "program": "dft", "known_error": "In our tests on 11 semiconductors with no atom heavier than tellurium, r²SCAN's split-off energies were typically 5% under the measured ones (in Carrier and Wei, arXiv:cond-mat/0403409), while its gaps are usually too narrow, and its spin splittings have had only one test against measurement (Sakano et al., arXiv:1205.3005)."}, "notes": ["The bands, and so the gap, were made self-consistent with spin–orbit coupling, with no atom moved.", "Coordinates of k are in the reciprocal axes of the conventional cell.", "The remaining notes are on the crystal's structure and ground state.", "Without spin–orbit coupling, the gap in r²SCAN of a halide of Tl or Pb is typically about 10% too narrow.", "With spin–orbit coupling a gap in r²SCAN is usually too narrow, so it needn't be nearer the real one than the gap without."], "structure": {"cell": {"a": 4.374, "c": 13.468}, "sites": [["K", "2a", 0, 0, 0], ["Tl", "2a", 0, 0, 0.2929], ["Cd", "2a", 0, 0, 0.6429], ["F", "2a", 0, 0, 0.4759], ["F", "2a", 0, 0, 0.8072], ["F", "4b", 0, 0.5, 0.1308]], "relaxed_in": "r²SCAN", "starting_structure": "a calculated one from the Alexandria database"}, "values": {"r²SCAN_gap_without_the_coupling_eV": 4.33, "r²SCAN_gap_with_the_coupling_eV": 4.11, "valence_top_at": "near k = (0.5, 0, 0)", "conduction_bottom_at": "near k = (0.5, 0, 0)", "valence_spin_splitting_meV": 1, "conduction_spin_splitting_meV": 45}, "ground_state": {"method": "r²SCAN", "program": "dft", "energy_above_hull_meV_per_atom": 30, "magnetic_order": "none"}, "notes_on_the_results": {"notes": ["Without the coupling, neither edge is a threefold level that lies clear of the other bands, so no split-off energy is given.", "Spins at the valence edge: the band's two branches lie within 1 meV of each other. The edge is a valley away from the k-points at which time reversal makes them meet, so it has no linear coefficient. Of such points the band comes nearest to the edge at the zone-boundary point k = (0.5, 0, 0.5), 2.9 meV lower, near which its branches part by 2αk, with α of 0.06 eV Å roughly along [1 0 0], under 0.05 along [0 1 0], and next to nothing at right angles to both.", "Spins at the conduction edge: the band's two branches lie 45 meV apart. The edge is a valley away from the k-points at which time reversal makes them meet, so it has no linear coefficient. Of such points the band comes nearest to the edge at the zone-boundary point k = (0.5, 0, 0.5), 19 meV higher, near which its branches part by 2αk, with α of 0.22 eV Å along [3 0 1] and next to nothing across it."]}, "run_times": {"this_property": ["r²SCAN+SOC single point with band energies (7 atoms, 64 k-points, with a search for the band edges over many further k-points): 14 s on 16 vCPUs (Intel Xeon)."]}}